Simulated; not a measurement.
{"formula": "LaY5Al4", "space_group": "P4/mmm", "property": "Bader charges", "method": {"name": "r²SCAN, with Bader's analysis of the density", "program": "our DFT code", "known_error": "In our tests on over 100 crystals, our DFT code's and VASP's mean charges of an element differed by 0.01 e in the median, and by about 0.3 e at most, in perchlorates, where our DFT code's match a calculation with all the electrons."}, "notes": ["Sites are numbered by element in the order of the structure's list, and are given only where an element's atoms differ by 0.05 e or more.", "A Bader charge is not an oxidation state: in a salt it's usually smaller, and in an alloy it also counts how the atoms share the space.", "Our own script averages the atoms' charges, and gives any maximum of the density on a bond between two like atoms of a non-metal or metalloid to those atoms.", "Electrons between the atoms, as in an electride, count as an atom's unless the density has a maximum there."], "structure": {"cell": {"a": 3.59, "c": 20.114}, "sites": [["La", "1a", 0, 0, 0], ["Y", "1d", 0.5, 0.5, 0.5], ["Y", "2h", 0.5, 0.5, 0.1387], ["Y", "2h", 0.5, 0.5, 0.3199], ["Al", "2g", 0, 0, 0.228], ["Al", "2g", 0, 0, 0.4098]], "relaxed_in": "r²SCAN", "starting_structure": "a calculated one from the Alexandria database"}, "values": {"mean_charges_e": {"La": -0.18, "Y": 1.2, "Al": -1.46}, "charges_of_unlike_sites_e": {"Y1": 1.34, "Y2": 0.99, "Y3": 1.35, "Al1": -1.56, "Al2": -1.36}, "mean_basin_volumes_Å3": {"La": 39.1, "Y": 19.8, "Al": 30.3}}, "ground_state": {"method": "r²SCAN", "program": "our DFT code", "energy_above_hull_meV_per_atom": 48, "magnetic_order": "none"}, "run_times": {"this_property": ["Our DFT code, r²SCAN single point with Bader charges (10 atoms, 392 k-points): 26 s on 4 vCPUs (AMD EPYC)."]}}